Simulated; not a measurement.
{"formula": "Li3BO3", "space_group": "P2_1/c", "property": "electronic permittivity and Born charges", "method": {"name": "HSE06 perturbation theory, with the ions held, on the structure from r²SCAN", "program": "dft", "known_error": "In our tests of HSE06 on 19 crystals without moments, the electronic permittivity was typically 2% from the measured one, and at worst 35% too low."}, "notes": ["The indices and the reflectance, at normal incidence, hold well below the gap and above the vibrations, and the polarisability is by Clausius and Mossotti's relation. A single permittivity is a mean over directions, and the single index and the reflectance follow from the mean electronic permittivity. The principal indices are listed lowest first, and the birefringence is their spread.", "Tensors have x along a and y in the plane of a and b, and a Born tensor is that of the atom at its site's listed position, with a row for each direction of the field. An element's sites are numbered in the structure's order.", "The structure's stability wasn't tested in HSE06.", "The remaining notes are on the crystal's structure and ground state.", "The gap in r²SCAN is typically 20 to 30% too narrow, by our tests."], "structure": {"cell": {"a": 3.24, "b": 9.143, "c": 8.272, "beta": 101}, "sites": [["Li", "4e", 0.0087, 0.2324, 0.4826], ["Li", "4e", 0.2239, 0.0231, 0.8879], ["Li", "4e", 0.4076, 0.5729, 0.8671], ["B", "4e", 0.302, 0.1861, 0.2458], ["O", "4e", 0.1363, 0.1736, 0.7215], ["O", "4e", 0.2725, 0.0935, 0.1118], ["O", "4e", 0.4728, 0.1375, 0.4015]], "relaxed_in": "r²SCAN", "starting_structure": "a measured one from the Crystallography Open Database"}, "values": {"electronic_permittivity": 2.49, "refractive_index": 1.58, "principal_refractive_indices": [1.54, 1.582, 1.609], "birefringence": 0.07, "reflectance_below_the_gap": 0.05, "electronic_polarisability_Å3_per_formula_unit": 4.76, "electronic_permittivity_tensor": [[2.37, 0, 0.02], [0, 2.5, 0], [0.02, 0, 2.59]], "born_charges_e": [{"site": "Li1", "mean": 0.99, "tensor": [[1.0, 0.04, -0.02], [0.03, 0.82, 0.1], [0, 0.11, 1.16]]}, {"site": "Li2", "mean": 1.01, "tensor": [[0.96, 0.02, -0.04], [0.01, 1.06, 0], [-0.02, 0.07, 1.01]]}, {"site": "Li3", "mean": 1.06, "tensor": [[0.95, 0, 0.03], [0, 1.14, 0.03], [0.01, 0.1, 1.08]]}, {"site": "B", "mean": 1.9, "tensor": [[1.01, -0.57, 0.26], [-0.53, 2.22, 0.13], [0.23, 0.08, 2.48]]}, {"site": "O1", "mean": -1.67, "tensor": [[-1.42, -0.33, -0.06], [-0.34, -2.11, -0.07], [-0.03, -0.1, -1.48]]}, {"site": "O2", "mean": -1.66, "tensor": [[-1.22, 0.11, 0.05], [0.09, -1.74, -0.44], [0.02, -0.45, -2.01]]}, {"site": "O3", "mean": -1.64, "tensor": [[-1.28, 0.11, -0.22], [0.12, -1.4, 0.19], [-0.21, 0.25, -2.25]]}]}, "ground_state": {"method": "r²SCAN", "program": "dft", "energy_above_hull_meV_per_atom": 0, "magnetic_order": "none"}, "run_times": {"this_property": ["HSE06 single point (28 atoms, 12 k-points): 13 s on 16 vCPUs (AMD EPYC).", "HSE06 DFPT permittivity and Born charges with their ground state (28 atoms, 12 k-points, further k-points of its own for the field's response): 40 s on 16 vCPUs (AMD EPYC).", "Together these used 14 vCPU-minutes."]}}